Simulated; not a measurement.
{"subject": "Segregation of Mo in place of Co to the coincidence interface of Si-terminated CoSi2(111) with β-Si3N4(0001)", "series": ["Guests in place of Co at the coincidence interface of Si-terminated CoSi2(111) with β-Si3N4(0001), in which the guest changes", "Mo in place of Co at the interfaces of CoSi2 (fluorite), in which the other material or the faces that meet changes"], "method": "Plane-wave PAW r²SCAN, at a cutoff of 510 eV, with no spin–orbit coupling, zero-point energy or entropy. The periodic cell has 116 sites and one guest for every 0.49 nm² of the interface, 7.5 Å from its images. Its size is fixed, and its second interface, whose atoms are held, is 15.3 Å away across the CoSi2. The learned potential PET-MAD proposed forms at the interface from 24 starts. r²SCAN relaxed 3 of those forms, mostly the likeliest to be lowest. The perfect crystal, in a cell of 96 sites, was searched likewise. Throughout, the perfect crystal included, the guest replaces one Co atom. It may prefer another sort of site, which isn't compared here. A guest beside a vacancy wasn't tried, and a large one may lie lower there. Nor was it tried on the sites of the Si3N4 or inside that, where it may lie lower. Relaxations ran to 0.015 eV/Å, looser than the program's default, on 6 k-points with a Gaussian smearing of 0.25 eV. Each energy is a single point on 42 k-points, at a smearing of 0.15 eV, with a search for lower electronic states, extrapolated to no smearing. In those the program solves a few k-points and interpolates to the rest, which isn't its default, and the search's trials take a coarser mesh. The other cells' meshes are about as dense. The other methods are such single points on r²SCAN's lowest structures, scaled to their own volume of CoSi2: PBEsol (480 eV, lengths × 0.9993) and RPBE (480 eV, lengths × 1.0144). Neighbours are an element's atoms up to 1.25 times as far as its nearest. A segregation energy is a form's energy less that of the guest's lowest form in the perfect crystal, so a negative one means that the interface binds it. Whether the guest would dissolve or precipitate isn't tested.", "known_errors": "In our tests on 6 cases at interfaces, twice the area moved the lowest segregation energy by 0.04 eV on average (8% of the mean size, and at most 0.11 eV), and the change in the work of separation by 0.07 eV on average (8% of the mean size, and at most 0.18 eV). Harder searches on other potentials found a form over 0.05 eV lower, in the bulk or at the interface, in none of 20 random cases, and on the faces in 4 of 20. None of those tests had a compound wire or SiO2. ", "lab_check": "Too few measurements could be compared to pass or fail our segregation energies at interfaces. Against the only one, a loosely measured enthalpy at Al's interface with Al₂O₃, r²SCAN bound the guest too weakly, by 57% of the measured size.", "clean_interface": {"method": "r²SCAN", "surface_cells_of_wire_and_partner": [4, 1], "angle_between_their_shortest_lattice_vectors_deg": 0.0, "wire_strain_percent": 0, "partner_principal_strains_percent": [-1.2, -1.2], "wire_thickness_A": 15.3, "partner_thickness_A": 11.9, "wire_atoms_in_a_full_layer": 12, "wire_atoms_added_at_the_interface": 0, "wires_outer_layers": [{"atoms": 12, "spacing_from_the_partners_first_layer_A": 2.38}], "pairs_across_the_interface": {"Co-N": {"shortest_A": 2.93}, "Co-Si": {"shortest_A": 2.3, "within_2.84_A": {"pairs_per_nm2": 6.1, "mean_A": 2.3}}, "Si-N": {"shortest_A": 1.77, "within_2.18_A": {"pairs_per_nm2": 8.2, "mean_A": 1.8}}, "Si-Si": {"shortest_A": 2.6, "within_2.66_A": {"pairs_per_nm2": 6.1, "mean_A": 2.6}}}, "a_layer_of_the_wire": "It has 3 planes, over which its values are means. The outermost plane is 1.64 Å from the partner's first layer.", "work_of_separation_J_m2": 3.08, "work_of_parting_one_layer_within_the_wire_J_m2": 3.13, "found_by": "learned potentials' searches over translations and the number of the wire's formula units, with the lowest forms relaxed in r²SCAN. The orientation and termination were chosen, and the interface was kept sharp."}, "doubts": ["Some of these results are doubtful; see the notes after them."], "in_the_perfect_crystal": [{"form": "off its site, with one Co site left empty 2.5 Å away", "r²SCAN": {"site_without_the_guest": {"neighbours": "8 Si at a mean 2.30 Å", "Voronoi_volume_A3": 10.6}, "guest_off_that_site_A": 2.53, "guest_to_neighbours_A": {"Si": [2.39, 2.4, 2.4, 2.4, 2.52, 2.52, 2.52, 2.52], "Co": [2.69, 2.69, 2.69, 2.69, 2.72]}, "guest_Voronoi_volume_A3": 11.4, "largest_move_of_the_host_A": 0.19, "guest_Bader_charge_e": 0.11}}], "at_the_interface": [{"form": "in place of Co, 1.7 Å from the plane (the roomiest site)", "such_places_per_nm2": 2.04, "r²SCAN": {"site_without_the_guest": {"neighbours": "7 Si at a mean 2.32 Å", "Voronoi_volume_A3": 12.5}, "guest_to_neighbours_A": {"Si": [2.46, 2.46, 2.46, 2.48, 2.52, 2.52, 2.52], "Co": [3.26, 3.26, 3.26, 3.93, 3.93, 3.93]}, "guest_Voronoi_volume_A3": 15.6, "largest_move_of_the_host_A": 0.31, "guest_Bader_charge_e": 0.08, "segregation_energy_eV": -1.3}}, {"form": "off its site, 2.9 Å from the plane, with one Co site (the tightest) left empty 2.2 Å away", "such_places_per_nm2": 6.13, "r²SCAN": {"site_without_the_guest": {"neighbours": "8 Si at a mean 2.31 Å and 2 N at a mean 3.04 Å", "Voronoi_volume_A3": 10.7}, "guest_off_that_site_A": 2.19, "guest_to_neighbours_A": {"Si": [2.34, 2.4, 2.43, 2.47, 2.49, 2.52, 2.58, 2.64], "Co": [2.67, 2.73, 2.75, 2.78, 2.81]}, "guest_Voronoi_volume_A3": 12.0, "largest_move_of_the_host_A": 0.55, "guest_Bader_charge_e": 0.13, "segregation_energy_eV": -0.18}}], "lowest_form": {"segregation_energy_eV": {"r²SCAN": -1.3, "PBEsol": -1.06, "RPBE": -1.08}, "agreement": "The methods agree on the sign. In r²SCAN, PBEsol and RPBE the interface binds the guest. They span 0.24 eV, or 18% of the largest."}, "cohesion": {"method": "The cell is parted between its two materials by 13 Å of vacuum, with a dipole correction, and relaxed. The change in the work of separation is the guest's energy on the faces less that in its lowest form at the interface (Rice and Wang's measure), so a positive one strengthens it and a negative one embrittles it. This is ideal brittle parting, with no plasticity, and it matters only as far as the guest gathers there. r²SCAN relaxed 3 of the potential's forms on the faces. The two materials stay joined at the cell's second interface.", "lab_check": "This sort missed its lab check, of the sign of a guest's effect on adhesion. With the guest in the lowest form that counted on either face, r²SCAN (in some cases r²SCAN+rVV10) had the right sign in 12 of 13 cases where it lowers a measured adhesion, and in 6 of 11 where it raises one (3 of 11 before we found values on oxides' faces unsound, and stopped counting them). With the guest kept on the wire's face those were 9 of 13 and 9 of 11. Most of the measurements are loose, and a bare face can be far more reactive than a real one.", "doubts": ["Some of these results are doubtful; see the notes after them."], "with_the_guest_on_the_face_of_the_wire": {"form": "in place of Co, 0.3 Å beneath the outermost plane of the face of CoSi2, though open to the vacuum", "r²SCAN": {"site_without_the_guest": {"neighbours": "7 Si at a mean 2.29 Å"}, "guest_off_that_site_A": 0.34, "guest_to_neighbours_A": {"Si": [2.51, 2.52, 2.52, 2.53, 2.54, 2.54, 2.57], "Co": [3.38, 3.38, 3.38, 4.05, 4.05, 4.05, 4.17, 4.17, 4.17]}, "largest_move_of_the_host_A": 0.5, "guest_Bader_charge_e": 0.26, "change_in_work_function_eV": -0.32, "segregation_energy_eV": -0.83}, "change_in_work_of_separation_eV_per_guest": {"r²SCAN": 0.47, "PBEsol": 0.42, "RPBE": 0.4}, "at_this_coverage": {"r²SCAN": {"J_m2": 0.15, "percent_of_the_clean_work": 5.0}}, "agreement": "The methods agree on the sign. In r²SCAN, PBEsol and RPBE it raises the work of this parting, which may not be the easiest. They span 0.07 eV, or 15% of the largest."}, "with_the_guest_on_the_face_of_the_other_material": "No form there counted, so there's no value, though that parting may be the easier one.", "notes_on_the_results": {"doubts": ["So its faces are metastable, and the value of a guest that disturbs them is unsure by up to about 0.8 eV."]}}, "structure": {"about": "The lowest form at the interface, relaxed in r²SCAN, in Å, from the guest outwards. The interface is normal to z.", "cell": [[7.517, 0.0, 0.0], [-3.759, 6.51, 0.0], [3.759, -2.17, 27.273]], "atoms": "Mo 0.00 0.00 0.00; Si -1.77 1.36 -1.04; Si 2.06 0.85 -1.04; Si -0.29 -2.21 -1.04; Si 0.00 0.00 -2.48; Si -0.41 2.39 0.70; Si -1.86 -1.55 0.70; Si 2.27 -0.84 0.70; Co -3.26 -0.02 -0.06; Co 1.65 -2.81 -0.06; Co 1.61 2.84 -0.06; N -1.47 -1.98 2.34; N 2.45 -0.28 2.34; N -0.98 2.27 2.34; N 0.00 0.00 3.63; Co 1.96 1.01 -3.25; Co -1.85 1.19 -3.25; Co -0.11 -2.20 -3.25; Si -1.37 -1.02 3.73; Si 1.57 -0.67 3.73; Si -0.20 1.70 3.73; Si 1.41 -3.22 2.20; Si -3.49 0.39 2.20; Si 2.09 2.83 2.20; Si -3.76 2.17 0.31; Si -3.63 -0.02 -2.46; Si 3.76 -2.17 -0.90; Si 0.06 2.15 -4.03; Si 1.83 -1.13 -4.03; Si -1.90 -1.02 -4.03; Si -1.92 3.38 -2.46; N 1.34 -2.37 3.71; N -2.72 0.03 3.71; N 1.38 2.35 3.71; N -3.76 2.17 2.19; Co 3.76 -2.17 -3.22; N -1.40 -1.95 5.18; N 2.40 -0.23 5.18; N -0.99 2.20 5.18; Si -3.76 2.17 -4.05; Si 1.89 1.08 -5.56; Si -1.88 1.10 -5.56; Si -0.01 -2.17 -5.56; Si 1.37 -3.31 5.16; Si -3.55 0.48 5.16; Si 2.19 2.84 5.16; N 0.00 0.00 6.61; Co 0.01 2.17 -6.31; Co 1.87 -1.09 -6.31; Co -1.88 -1.08 -6.31; N -3.76 2.17 5.14; Si -1.37 -1.03 6.64; Si 1.58 -0.67 6.64; Si -0.20 1.71 6.64; Si -5.72 3.16 -2.46; Si 3.76 -2.17 -5.53; Si 0.00 0.00 -7.08; N 1.40 -2.38 6.62; N -2.76 -0.01 6.62; N 1.37 2.40 6.62; Co -3.76 2.17 -6.34; Si -1.88 3.26 -7.08; Si -3.76 0.00 -7.08; N -1.39 -1.95 8.10; N 2.39 -0.23 8.09; N -0.99 2.19 8.10; Si 1.38 -3.31 8.08; Si -1.86 -1.10 -8.60; Si 1.89 -1.06 -8.60; Si -0.02 2.17 -8.60; Si 3.96 0.47 8.07; N -3.76 2.17 8.06; Co 0.00 0.00 -9.38; N 0.00 0.00 9.56; Si -5.64 3.26 -7.08; Si -3.76 2.17 -8.62; Si -1.38 -1.01 9.56; Si 1.57 -0.68 9.56; Si -0.19 1.71 9.56; N 1.41 -2.39 9.53; N -2.77 -0.01 9.53; N 1.38 2.42 9.53; Co -3.71 0.01 -9.38; Co -1.91 3.30 -9.38; Si -1.84 1.12 -10.14; Si -0.05 -2.15 -10.15; Si 1.89 1.03 -10.15; Si 5.95 -3.66 8.08; Si 3.76 -2.17 -10.05; N -1.39 -1.92 11.02; N 2.36 -0.23 11.02; N -0.97 2.17 11.02; Co -5.66 3.21 -9.38; Si 1.39 -3.35 10.97; Si 3.92 0.48 10.97; Si 0.00 0.01 -11.73; N -3.76 2.18 10.97; Si -3.59 0.01 -11.63; Si -1.97 3.41 -11.63; N 0.00 0.01 12.53; Si -1.48 -1.04 12.53; Si 1.65 -0.76 12.53; Si -0.16 1.82 12.53; Co -0.26 -2.15 -12.48; Co -1.73 1.31 -12.48; Co 2.00 0.85 -12.48; N 1.42 -2.46 12.41; Si 5.98 -3.62 10.97; Co 3.76 -2.16 -12.31; N 4.68 0.01 12.41; Si -5.72 3.11 -11.63; Si -1.98 -0.91 -13.24; Si 1.78 -1.25 -13.24; Si 0.20 2.18 -13.24; Si -3.76 2.18 -12.88; N 5.18 -4.05 12.41"}, "notes_on_the_results": {"doubts": ["This cell is only 7.5 Å wide, so its energies depend on the coverage. "]}, "run_times": ["relaxations with the learned potential PET-MAD, which propose the guest's sites, 3 runs (96 to 116 atoms): 82 to 198 s each on 16 vCPUs (AMD EPYC, Intel Xeon).", "r²SCAN relaxation, 16 runs (96 to 116 atoms): 70 to 461 s each on 8 vCPUs (AMD EPYC, AMD EPYC 9755, Intel Xeon).", "r²SCAN single point, with a search for lower electronic states, in the DFT code, 5 runs (96 to 116 atoms): 469 to 1,053 s each on 8 vCPUs (AMD EPYC, Intel Xeon).", "PBEsol stresses of the perfect crystal, for its lattice, in the DFT code (3 atoms): 6 s on 16 vCPUs (AMD EPYC).", "PBEsol single point, with a search for lower electronic states, in the DFT code, 5 runs (96 to 116 atoms): 275 to 503 s each on 8 vCPUs (AMD EPYC, Intel Xeon).", "RPBE stresses of the perfect crystal, for its lattice, in the DFT code (3 atoms): 6 s on 16 vCPUs (AMD EPYC).", "RPBE single point, with a search for lower electronic states, in the DFT code, 5 runs (96 to 116 atoms): 225 to 707 s each on 8 vCPUs (AMD EPYC, Intel Xeon).", "r²SCAN single point, with a search for lower electronic states, in the DFT code (116 atoms): 40 s on one H200.", "r²SCAN single point, with a search for lower electronic states, in the DFT code (116 atoms): 503 s on 16 vCPUs (Intel Xeon).", "PBEsol single point, with a search for lower electronic states, in the DFT code (116 atoms): 23 s on one H200.", "RPBE single point, with a search for lower electronic states, in the DFT code (116 atoms): 22 s on one H200."]}